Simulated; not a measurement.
{"subject": "Diffusion of one Cu adatom on one layer of pseudomorphic Ag on Ru(0001)", "series": ["Adatoms on one layer of pseudomorphic Ag on Ru(0001), in which the adatom changes", "Cu adatoms on Ru(0001), with a pseudomorphic cap beneath them, in which the cap changes"], "substrate": "The cell has Ag₁₆Ru₄₈ and one adatom, in 10.79 × 10.79 Å at 60°, and is 21.9 Å high. It was cut from the hcp crystal (a = 2.697 Å in r²SCAN+rVV10, and r²SCAN+rVV10's c/a of 1.577), with close-packed rows along x, and its lowest 32 atoms are held. The added element's arrangement is a chosen model, begun on the sites that continue the metal's own stacking, and wasn't compared with others, such as mixed, clustered or misfitted ones. The clean slab was relaxed in each semilocal method, also from one random shake, which found nothing lower by over 0.02 eV. No other reconstruction was tried, whatever the real face does.", "method": {"r²SCAN+rVV10": "Plane-wave PAW in the DFT code, with a cutoff of 450 eV (the middle of a smooth one), 3 × 3 k-points centred on Γ, Gaussian smearing of 0.15 eV extrapolated to zero, and a dipole correction. Sites and saddles were run without spin, unless a test of each found a lower magnetic state. Each site and saddle is converged to 0.03 eV/Å on DFT's own forces, and each saddle's DFT curvature along its path is negative or nearly zero, unless a doubt says otherwise. Forces had an SCF tolerance of 1e-6 eV an atom, which is looser than the default. Each energy had the default, and the program's search for lower electronic states.", "PBEsol": "Converged in the same way at its own lattice constant (-0.2%), with a cutoff of 420 eV. Its points began at r²SCAN+rVV10's, and it had no search of its own for other sites or paths.", "RPBE": "Converged in the same way at its own lattice constant (+1.4%), with a cutoff of 420 eV. Its points began at r²SCAN+rVV10's, and it had no search of its own for other sites or paths.", "search": "The learned potential PET-MAD-S v1.6.0, corrected to this case's 9 r²SCAN+rVV10 points, proposed the structures. From 6 unlike places it found 2 sites and traced 1 path between sites, and 4 exchanges with one surface atom, of which DFT followed the lowest if it came within about 0.6 eV of the hops. Every energy here is DFT's, but which sites a saddle joins, and the stability of each point in other directions, rest on that corrected potential. An exchange that DFT didn't follow can still end far below the adatom's lowest site.", "left_out": "The energies have no zero-point or thermal part, and no spin–orbit coupling. The cell is neutral, and the surface has no defects but those named."}, "known_errors": ["No measurement on a strained, capped, alloyed or partly covered metal was compared. Against 87 measured barriers on flat faces, mostly of metals, r²SCAN+rVV10's median error is 26% (0.08 eV), more often too high than too low, which misses our mark of 20%. Between cases that share an adatom or a substrate and differ by over 0.1 eV, it has the right order in 169 of 186 pairs, with a mean error of 47% of the mean difference. The measurements have errors too, and those of different laboratories sometimes differ severalfold. On the 67 that all three have, the median errors are 25% in r²SCAN+rVV10, 26% in PBEsol and 19% in RPBE.", "Against 26 measured adsorption energies of metal atoms, nearly all on metals, r²SCAN+rVV10's median error is 26% (0.53 eV; always guessing the measured median gives 15%), and it binds too strongly in 21. That misses our mark of 10%.", "A harder search from other starts, begun on another potential, was made for 24 random cases of this sort. It changed none of 31 barriers by over 0.03 eV, and 2 more had a value in only one of the searches. Rearranged structures are only met by chance, and it met one over 0.1 eV below the usual search's lowest in 1 of those cases. In one its lowest site was 1.6 eV (20%) higher.", "In 15 random cases on flat metals, two more layers with a finer k-mesh and more vacuum changed barriers by a mean of 0.01 eV (2% of their mean size) and at most 0.03 eV, and adsorption energies by a mean of 0.04 eV (1% or less of their mean size) and at most 0.14 eV. In 1 case the larger cell gave no barrier. In one more the two cells' lowest sites were unlike structures, 2.8 eV apart.", "In 11 random cases on flat metals, a wider cell changed barriers by a mean of 0.01 eV (3% of their mean size) and at most 0.07 eV, and adsorption energies by a mean of 0.04 eV (1% of their mean size) and at most 0.11 eV. In one more the two cells' lowest sites were unlike structures, 1.1 eV apart."], "meanings": "An adsorption energy is from the clean slab and the free atom, and is negative where the atom binds. A barrier for hopping is the highest saddle on the lowest route that was found from the adatom's lowest site to a copy of it, less that site's energy. A structure counts as rearranged, and not as a site, if an atom of the slab has left its place, or if the adatom lies over 2 Å below where it would touch the slab from above (by covalent radii).", "energies_eV": {"barrier for hopping, in the easiest direction": {"r²SCAN+rVV10": 0.06, "PBEsol": 0.071, "RPBE": 0.03}, "adsorption energy": {"r²SCAN+rVV10": -2.833, "PBEsol": -2.781, "RPBE": -1.994}}, "agreement_between_methods": ["The barrier for hopping spans 0.041 eV among these 3 methods, or 76% of their mean size.", "The adsorption energy spans 0.839 eV among these 3 methods, or 33% of their mean size.", "They agree on the sign of each energy that more than one of them gives."], "rates_per_second": {"about": "At 25, 100, 250 and 400 °C, for crossing one copy of that saddle from the site that its barrier counts from, by transition-state theory with no tunnelling or recrossing. Every method takes r²SCAN+rVV10's prefactors, which treat the adatom alone, on a held slab, as a quantum harmonic oscillator. The prefactors haven't been checked against measurements, and an error of 0.1 eV in a barrier changes a rate 49-fold at 25 °C and 5.6-fold at 400 °C.", "hopping, in the easiest direction": {"prefactor": "1.9e12, 1.9e12, 1.9e12, 1.9e12 (from vibrations of 2.5, 2.5 and 5.3 THz at the site, and 3.2 and 5.4 THz across the saddle)", "note": "The barrier is under 3 kT from 25 °C in r²SCAN+rVV10, PBEsol and RPBE. The motion is then no longer by separate hops, and the rate is only a scale.", "r²SCAN+rVV10": "1.8e11, 2.9e11, 5.0e11, 6.7e11", "PBEsol": "1.2e11, 2.1e11, 3.9e11, 5.6e11", "RPBE": "5.9e11, 7.5e11, 9.7e11, 1.1e12", "fastest_over_slowest": "4.9, 3.6, 2.5, 2"}}, "routes_in_r²SCAN+rVV10": {"barrier for hopping, in the easiest direction": "Routes of this height span the whole plane. On the corrected potential one of them has 2 moves, of 1.6 and 1.6 Å, and advances by (1.4, -2.3) Å."}, "sites_and_saddles_in_r²SCAN+rVV10": {"lowest site": {"place": "an fcc hollow (above no atom of the second layer)", "nearest_neighbours_A": "3 Ag at 2.53", "height_over_the_clean_slab's_outermost_atom_A": 1.96, "most_displaced_atom_of_the_slab": "Ag, by 0.04 Å", "adatom's_Bader_charge_e": 0.09, "adatom's_Hirshfeld_moment_muB": 0.0, "change_in_the_work_function_eV": -0.26, "atoms_around_the_adatom_A": "Cu 0.00 0.00 0.00; Ag 0.00 -1.57 -1.98; Ag -1.36 0.79 -1.98; Ag 1.36 0.79 -1.98; Ag 2.69 -1.56 -1.92; Ag 0.00 3.11 -1.92; Ag -2.69 -1.56 -1.92"}, "saddle of the hop": {"energy_over_the_lowest_site_eV": 0.06, "place": "a bridge", "nearest_neighbours_A": "2 Ag at 2.47, 1 Ag at 2.86, 1 Ag at 2.95", "height_over_the_clean_slab's_outermost_atom_A": 1.96, "most_displaced_atom_of_the_slab": "Ag, by 0.19 Å", "adatom's_Bader_charge_e": 0.09, "adatom's_Hirshfeld_moment_muB": 0.0, "change_in_the_work_function_eV": -0.25, "adatom's_rough_share_of_the_motion_along_the_path": 0.98, "atoms_around_the_adatom_A": "Cu 0.00 0.00 0.00; Ag 0.74 -1.17 -2.05; Ag -0.65 1.22 -2.05; Ag -1.95 -1.12 -1.77; Ag 2.04 1.18 -1.79; Ag -0.63 -3.48 -1.95; Ag -3.33 1.20 -1.95; Ag 3.43 -1.14 -1.95; Ag 0.72 3.54 -1.95"}, "other site 1": {"energy_over_the_lowest_site_eV": 0.023, "place": "an hcp hollow (above an atom of the second layer)", "nearest_neighbours_A": "3 Ag at 2.53", "height_over_the_clean_slab's_outermost_atom_A": 1.97, "most_displaced_atom_of_the_slab": "Ag, by 0.03 Å", "adatom's_Bader_charge_e": 0.09, "adatom's_Hirshfeld_moment_muB": 0.0, "change_in_the_work_function_eV": -0.26, "atoms_around_the_adatom_A": "Cu 0.00 0.00 0.00; Ag 0.00 1.57 -1.98; Ag 1.36 -0.79 -1.98; Ag -1.36 -0.79 -1.98; Ag 2.70 1.56 -1.94; Ag 0.00 -3.11 -1.94; Ag -2.70 1.56 -1.94"}}, "clean_surface": {"work_function_eV": {"r²SCAN+rVV10": 4.68, "PBEsol": 4.74, "RPBE": 4.4}, "top_layer's_d_band_centre_from_the_Fermi_level_eV": {"r²SCAN+rVV10": {"Ag": -4.62}}}, "free_atom": {"moment_muB": {"r²SCAN+rVV10": 1.0, "PBEsol": 1.0, "RPBE": 1.0}}, "run_times": ["r²SCAN+rVV10 relaxation of a bulk metal in the DFT code (2 atoms): 12 s on 8 vCPUs (AMD EPYC).", "r²SCAN+rVV10 relaxation of a clean slab (64 atoms): 322 s on 16 vCPUs (AMD EPYC).", "search for sites and paths on the learned potential PET-MAD-S v1.6.0 (65 atoms): 216 s on 8 vCPUs (AMD EPYC).", "r²SCAN+rVV10 single points that steer the search in the DFT code, 2 runs (65 atoms): 149 to 281 s each on 16 vCPUs (AMD EPYC, Intel Xeon).", "search for sites and paths on the learned potential PET-MAD-S v1.6.0, corrected to the DFT points so far, 2 runs (65 atoms): 120 to 203 s each on 8 vCPUs (Intel Xeon).", "r²SCAN+rVV10 points that settle a minimum, and its search for lower states, in the DFT code, 2 runs (65 atoms): 419 to 566 s each on 16 vCPUs (AMD EPYC).", "r²SCAN+rVV10 points that settle a saddle, and its search for lower states, in the DFT code (65 atoms): 450 s on 16 vCPUs (AMD EPYC).", "r²SCAN+rVV10 single point of a clean slab, with the search for lower states, in the DFT code (64 atoms): 429 s on 16 vCPUs (AMD EPYC).", "r²SCAN+rVV10 states of a free atom in the DFT code (1 atoms): 31 s on 8 vCPUs (AMD EPYC).", "r²SCAN+rVV10 single points for the adatom's vibrations in the DFT code, 2 runs (65 atoms): 235 to 314 s each on 16 vCPUs (AMD EPYC).", "PBEsol relaxation of a bulk metal in the DFT code (2 atoms): 8 s on 8 vCPUs (AMD EPYC).", "PBEsol relaxation of a clean slab, 2 runs (64 atoms): 26 to 173 s each on 16 vCPUs (AMD EPYC).", "PBEsol single point of a clean slab, with the search for lower states, in the DFT code (64 atoms): 173 s on 16 vCPUs (AMD EPYC).", "PBEsol states of a free atom in the DFT code (1 atoms): 11 s on 8 vCPUs (AMD EPYC).", "PBEsol points that settle a minimum, and its search for lower states, in the DFT code, 2 runs (65 atoms): 284 s each on 16 vCPUs (AMD EPYC).", "PBEsol points that settle a saddle, and its search for lower states, in the DFT code (65 atoms): 247 s on 16 vCPUs (AMD EPYC).", "RPBE relaxation of a bulk metal in the DFT code (2 atoms): 8 s on 8 vCPUs (AMD EPYC).", "RPBE relaxation of a clean slab, 2 runs (64 atoms): 19 to 174 s each on 16 vCPUs (AMD EPYC).", "RPBE single point of a clean slab, with the search for lower states, in the DFT code (64 atoms): 226 s on 16 vCPUs (AMD EPYC).", "RPBE states of a free atom in the DFT code (1 atoms): 11 s on 8 vCPUs (AMD EPYC).", "RPBE points that settle a minimum, and its search for lower states, in the DFT code, 2 runs (65 atoms): 294 to 317 s each on 16 vCPUs (AMD EPYC).", "RPBE points that settle a saddle, and its search for lower states, in the DFT code (65 atoms): 268 s on 16 vCPUs (AMD EPYC)."]}